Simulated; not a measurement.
{"formula": "Be4Si2O7(OH)2", "space_group": "Cmc2_1", "property": "the elastic constants, and the bulk, shear and Young's moduli", "method": {"name": "small strains, starting from the crystal as relaxed in revPBE", "program": "our DFT code", "run_in": "revPBE", "as_run": ["Our DFT code strained the relaxed crystal, in revPBE."], "in_general": "The cell is strained slightly along each independent direction, its atoms are relaxed, and the elastic constants are read from the stresses, in the ground state's own method and magnetic order. The moduli are Hill's means for a dense polycrystal at 0 K. They say how a perfect crystal gives at first, and nothing of when it yields or breaks. Our DFT code, VASP or ABINIT gives the forces and stresses, and our own scripts fit the constants to them. Outside our DFT code they also relax the atoms, and they correct VASP's stress for its cutoff."}, "notes": ["Our DFT code strained the relaxed crystal, in revPBE."], "values": {"bulk_modulus_in_GPa": 77, "shear_modulus_in_GPa": 71, "Young's_modulus_in_GPa": 164}, "structure": {"cell": {"a": 8.87, "b": 15.65, "c": 4.657}, "sites": [["Be", "8b", 0.1748, 0.0513, 0], ["Be", "8b", 0.1754, 0.2808, 0.4943], ["H", "4a", 0, 0.1282, 0.8069], ["H", "4a", 0, 0.2039, 0.2937], ["Si", "8b", 0.176, 0.3846, 0.9963], ["O", "4a", 0, 0.0827, 0.9485], ["O", "4a", 0, 0.2491, 0.4367], ["O", "4a", 0, 0.4111, 0.9424], ["O", "8b", 0.2117, 0.2916, 0.8413], ["O", "8b", 0.2149, 0.0424, 0.347], ["O", "8b", 0.2153, 0.3749, 0.3407]], "relaxed_in": "revPBE", "starting_structure": "a measured one from the Crystallography Open Database"}, "notes_on_the_results": {"notes": ["Elastic constants in GPa (atoms relaxed under strains of about 1%, x along a and y in the plane of a and b): C₁₁ = 225, C₁₂ = 21.9, C₁₃ = 28.8, C₂₂ = 137, C₂₃ = 17.4, C₃₃ = 217, C₄₄ = 83.9, C₅₅ = 53.3, C₆₆ = 59.9.", "A polycrystal, by Hill's mean: bulk modulus 77.3 GPa, shear modulus 71.4 GPa, Young's modulus 164 GPa, Poisson's ratio 0.15."]}, "run_times": {"this_calculation": ["Our DFT code, revPBE relaxation in a fixed cell for the elastic constants, 7 runs (34 atoms, 60 k-points): from 9 s (3 steps) to 30 s (5 steps) on 16 vCPUs, summing to 1.9 min."]}}